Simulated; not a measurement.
{"material": "amorphous SiO₂/largely crystalline HfO₂ with an oxide layer of 50% Gd and 50% Zr", "family": "dipole layers between amorphous silica and largely crystalline hafnia", "design": {"dopant": "Gd", "codopant": "Zr", "share": 50}, "added_cations_1e14_per_cm2": {"Gd": 3.63, "Zr": 3.63}, "method": "Learned potentials made this structure. NEP89 quenched the two films, and PET-MAD relaxed them, and then, with every mass set to 25 u, melted the middle of the stack at 5000 K, held it at 3200 K for 4.5 ps, cooled it to 1400 K in 9 ps and then to 100 K, and relaxed it. r²SCAN in VASP at 420 eV (PAW, Γ point, dipole correction) then relaxed it for up to 12 steps, towards 0.12 eV/Å. Atoms tagged 0 stayed where the potentials put them, and those tagged 2 moved as one body. A threshold shift is the vacuum step of a blank, which is the same stack with a layer of HfO₂, less this stack's. The learned potential is poor for open 4f shells, so it melted Y in place of Gd, and only the DFT relaxation tells the two apart. There Gd is trivalent, with its 4f electrons held in the core, so their levels are left out of the gap. Our DFT code has no PAW file of Eu, Gd or Yb with 4f in the core, so VASP calculated these cells. The undoped ones are our DFT code's.", "check_against_measurements": "This method missed its check: for six elements, differences between mean shifts were 0.32 V off, where 0.25 was allowed and predicting no change gives 0.44. That supports a large change's direction, and not its size. The other quantities are unchecked. Measured with Gd alone, in other stacks: about −0.35 V from a cap of unknown dose, though +0.11 V without the gate's silicon overlayer (Caraveo-Frescas et al., Applied Physics Letters, 2012). No measured shift was compared for Zr.", "limits": "There is no silicon channel, gate metal or fixed charge, and the layer was put at the interface by hand. The potentials have no explicit long-range electrostatics. PET-MAD's energies favour large dipoles more than r²SCAN's do, so it probably exaggerates differences between layers. The slab's free faces can set its gap. The melt's height is fixed by an assumed volume for each oxide, which the added thickness mostly repeats.", "note": "This is one small glass. Its step scatters from glass to glass by 0.6 to 1.2 V, depending on the layer, so only the mean of many is a prediction. A state's shares are of its weight inside VASP's PAW spheres, and another division would give other shares.", "zero_of_the_shifts": "The blank only adds HfO₂ to HfO₂, which should shift nothing, yet its vacuum step lies 0.26 ± 0.05 V from that of the stack with no layer, for an unknown cause. So the zero of these shifts is unsure by about that much, and those from the blank were mostly more negative than the measured ones. This layer's mean shift is negative from the blank and positive from the stack with no layer, so the calculation doesn't show which way it moves a threshold.", "threshold_shift_of_all_cells_V": {"mean": -0.202, "standard_error": 0.063, "cells": 128, "mean_from_the_stack_with_no_layer": 0.063}, "r2SCAN": {"vacuum_step_hafnia_less_silica_eV": -1.561, "slab_gap_eV": 3.725, "highest_filled_state_shares": {"O": 0.92, "Si": 0.0, "Hf": 0.04, "Zr": 0.01, "Gd": 0.03}, "lowest_empty_state_shares": {"O": 0.17, "Si": 0.0, "Hf": 0.69, "Zr": 0.12, "Gd": 0.02}, "threshold_shift_V": 0.139, "largest_force_left_eV_per_angstrom": 0.109, "dopants": {"Gd": {"effective_coordination_number": 5.1, "oxygen_bond_angstrom": 2.287, "share_of_its_oxygens_on_Si": 0.26, "share_of_its_oxygens_on_Hf": 0.79}, "Zr": {"effective_coordination_number": 5.37, "oxygen_bond_angstrom": 2.095, "share_of_its_oxygens_on_Si": 0.0, "share_of_its_oxygens_on_Hf": 0.89}}, "Si_O_Si_bridges": 43, "oxygens_on_one_Si": 10, "O_O_bonds": 0}, "structure_from_the_learned_potentials": {"cell_angstrom": [10.5, 10.5, 29.0], "elements": "O O Si O O O O O O Si Si O Si Si Si O O O Si O O O Si O O O Si Si O O Si O O O Si O Si O O Si O O O O O Si O Si O Si Si O O Si Si Si O O O O O Si O O O O Si Si O O O O Hf Hf O Hf O O Hf O Hf O O Hf Hf O Hf O Hf O O O O O O Hf O O O O O Hf O Hf O O Hf Hf O O Hf O O O O O O O O O Hf O O O O Hf O O Hf Hf Hf O O Hf O Hf Hf O O O O O Hf O O O Zr Gd O O O O Zr Gd O O Gd O O O O O Gd Zr O Zr", "tags": "1000010001111101010001000001111010010001110111011001110010010001001010101112121211112221212222111111221111212121222121221211221211112222222211221111111111111111111111", "positions_angstrom": [[4.979, 4.53, 10.01], [2.27, 1.735, 8.263], [4.449, 5.534, 6.065], [8.019, 7.15, 5.073], [8.524, 3.012, 6.297], [0.029, 5.305, 10.355], [5.318, 6.712, 5.324], [0.569, 9.319, 8.513], [6.514, 10.289, 7.563], [2.876, 0.722, 9.456], [3.899, 7.617, 12.634], [5.974, 8.453, 9.667], [0.38, 4.972, 14.121], [1.413, 9.125, 11.22], [6.81, 8.898, 8.38], [9.708, 5.81, 13.394], [5.598, 1.404, 5.7], [8.341, 9.062, 8.991], [6.651, 0.181, 5.965], [6.735, 7.722, 7.271], [9.37, 0.597, 7.716], [5.334, 5.058, 18.132], [8.494, 4.187, 7.41], [1.124, 5.967, 8.188], [9.398, 8.479, 6.764], [2.342, 7.92, 7.042], [1.857, 1.486, 6.675], [9.954, 3.807, 10.033], [4.197, 1.329, 10.152], [3.821, 7.496, 14.217], [7.699, 3.042, 12.007], [7.057, 4.287, 8.11], [4.614, 1.095, 12.747], [2.818, 5.676, 5.971], [5.484, 4.293, 8.455], [0.656, 3.775, 13.078], [4.62, 2.615, 6.198], [8.17, 0.663, 5.528], [8.886, 5.684, 6.994], [6.404, 8.885, 11.202], [0.136, 9.538, 12.1], [2.976, 3.648, 11.618], [1.88, 10.378, 6.443], [5.198, 8.355, 12.122], [0.609, 2.799, 10.671], [1.187, 6.27, 9.776], [4.791, 5.529, 7.661], [1.548, 2.955, 12.017], [7.765, 8.341, 11.795], [1.972, 9.331, 7.677], [1.638, 6.504, 6.722], [8.553, 3.675, 10.783], [10.014, 4.474, 15.434], [3.739, 4.951, 10.983], [9.27, 1.555, 6.393], [6.573, 7.714, 5.651], [0.937, 7.756, 10.372], [0.367, 1.914, 6.116], [4.869, 4.063, 5.466], [6.29, 2.549, 11.349], [4.868, 2.918, 7.799], [9.285, 6.987, 6.111], [3.149, 9.836, 8.669], [7.353, 4.268, 13.032], [9.59, 3.572, 8.438], [6.321, 9.27, 5.178], [5.35, 1.239, 11.328], [9.541, 9.507, 8.02], [1.886, 0.074, 10.593], [3.066, 2.214, 5.878], [2.684, 5.816, 10.15], [0.346, 6.641, 5.72], [2.891, 7.214, 18.301], [7.967, 4.372, 19.867], [10.048, 0.659, 20.32], [2.957, 0.744, 22.39], [2.694, 0.123, 15.36], [8.206, 9.836, 21.911], [0.871, 9.653, 19.916], [6.455, 7.431, 23.925], [3.721, 5.537, 14.813], [9.693, 8.901, 17.15], [1.187, 6.096, 18.256], [4.508, 9.819, 19.723], [9.956, 5.992, 22.401], [2.952, 4.618, 23.875], [8.21, 3.327, 23.498], [7.868, 3.166, 15.737], [4.708, 8.579, 23.495], [2.383, 8.661, 16.958], [1.208, 7.108, 22.109], [4.705, 1.862, 22.104], [4.707, 7.11, 22.107], [2.954, 9.868, 23.858], [4.06, 0.485, 18.045], [7.079, 1.305, 16.198], [8.839, 4.583, 18.067], [6.491, 3.084, 19.845], [0.879, 3.121, 18.31], [10.29, 9.291, 14.633], [9.955, 7.43, 23.924], [2.957, 5.991, 22.401], [2.872, 0.628, 20.271], [1.336, 4.661, 19.681], [4.765, 8.294, 18.303], [7.605, 7.295, 17.573], [6.456, 5.994, 22.398], [3.544, 1.623, 14.249], [9.96, 2.177, 23.918], [6.258, 0.164, 20.18], [8.207, 8.582, 23.496], [5.792, 8.437, 15.836], [8.212, 4.586, 21.918], [1.211, 1.862, 22.099], [1.202, 9.833, 21.911], [1.747, 5.687, 14.51], [6.459, 9.874, 23.867], [2.659, 8.604, 19.779], [4.712, 9.834, 21.912], [9.961, 4.62, 23.876], [2.462, 1.659, 18.607], [2.956, 2.174, 23.925], [6.59, 5.714, 20.288], [9.842, 8.487, 19.745], [4.702, 4.584, 21.919], [4.706, 3.327, 23.5], [6.971, 10.15, 17.398], [6.457, 4.62, 23.869], [7.939, 5.045, 14.685], [7.955, 8.814, 16.036], [9.698, 2.985, 16.932], [1.111, 0.254, 18.194], [8.205, 7.111, 22.107], [9.958, 0.742, 22.391], [6.456, 2.18, 23.921], [1.207, 8.577, 23.496], [6.456, 0.745, 22.393], [2.959, 7.428, 23.927], [9.956, 9.872, 23.866], [8.208, 1.862, 22.105], [5.983, 5.494, 15.304], [3.03, 5.814, 20.101], [1.209, 3.326, 23.497], [1.207, 4.582, 21.916], [3.083, 3.293, 19.59], [8.153, 7.183, 14.859], [4.891, 4.285, 19.824], [8.229, 10.396, 19.288], [2.628, 8.432, 12.063], [9.964, 5.44, 20.242], [8.493, 1.672, 17.817], [0.114, 1.408, 15.787], [5.833, 6.626, 16.979], [9.383, 7.902, 13.028], [1.815, 1.628, 12.937], [4.062, 5.94, 12.282], [9.597, 6.871, 18.333], [3.698, 6.272, 16.653], [3.629, 3.504, 14.752], [6.35, 0.002, 11.119], [5.142, 0.955, 15.577], [8.557, 1.9, 12.718], [10.101, 0.803, 13.578], [4.306, 9.658, 16.395], [8.013, 0.105, 15.002], [0.797, 9.926, 16.228]]}, "structure_after_r2SCAN": {"cell_angstrom": [10.5, 10.5, 29.0], "elements": "O O Si O O O O O O Si Si O Si Si Si O O O Si O O O Si O O O Si Si O O Si O O O Si O Si O O Si O O O O O Si O Si O Si Si O O Si Si Si O O O O O Si O O O O Si Si O O O O Hf Hf O Hf O O Hf O Hf O O Hf Hf O Hf O Hf O O O O O O Hf O O O O O Hf O Hf O O Hf Hf O O Hf O O O O O O O O O Hf O O O O Hf O O Hf Hf Hf O O Hf O Hf Hf O O O O O Hf O O O Zr Gd O O O O Zr Gd O O Gd O O O O O Gd Zr O Zr", "tags": "1000010001111101010001000001111010010001110111011001110010010001001010101112121211112221212222111111221111212121222121221211221211112222222211221111111111111111111111", "positions_angstrom": [[4.937, 4.53, 10.002], [2.27, 1.735, 8.263], [4.449, 5.534, 6.065], [8.019, 7.15, 5.073], [8.524, 3.012, 6.297], [0.034, 5.274, 10.361], [5.318, 6.712, 5.324], [0.569, 9.319, 8.513], [6.514, 10.289, 7.563], [2.839, 0.715, 9.461], [3.824, 7.592, 12.612], [5.956, 8.461, 9.661], [0.217, 4.908, 14.13], [1.347, 9.118, 11.203], [6.81, 8.898, 8.38], [9.52, 5.711, 13.396], [5.598, 1.404, 5.7], [8.34, 9.06, 8.99], [6.651, 0.181, 5.965], [6.735, 7.722, 7.271], [9.37, 0.597, 7.716], [5.02, 5.164, 18.166], [8.494, 4.187, 7.41], [1.124, 5.967, 8.188], [9.398, 8.479, 6.764], [2.342, 7.92, 7.042], [1.857, 1.486, 6.675], [9.91, 3.798, 10.041], [4.128, 1.334, 10.189], [3.678, 7.479, 14.189], [7.61, 3.071, 11.982], [7.057, 4.287, 8.11], [4.582, 1.192, 12.788], [2.818, 5.676, 5.971], [5.484, 4.293, 8.455], [0.546, 3.697, 13.11], [4.62, 2.615, 6.198], [8.17, 0.663, 5.528], [8.886, 5.684, 6.994], [6.335, 8.879, 11.209], [0.088, 9.538, 12.105], [2.87, 3.678, 11.588], [1.88, 10.378, 6.443], [5.141, 8.314, 12.121], [0.523, 2.756, 10.691], [1.16, 6.271, 9.773], [4.791, 5.529, 7.661], [1.478, 2.945, 12.02], [7.703, 8.34, 11.801], [1.972, 9.331, 7.677], [1.638, 6.504, 6.722], [8.505, 3.719, 10.791], [9.878, 4.424, 15.461], [3.692, 4.952, 10.967], [9.27, 1.555, 6.393], [6.573, 7.714, 5.651], [0.846, 7.744, 10.375], [0.367, 1.914, 6.116], [4.869, 4.063, 5.466], [6.245, 2.549, 11.264], [4.868, 2.918, 7.799], [9.285, 6.987, 6.111], [3.149, 9.836, 8.669], [7.184, 4.26, 13.02], [9.59, 3.572, 8.438], [6.321, 9.27, 5.178], [5.289, 1.257, 11.347], [9.541, 9.507, 8.02], [1.822, 0.06, 10.568], [3.066, 2.214, 5.878], [2.669, 5.87, 10.148], [0.346, 6.641, 5.72], [2.714, 7.184, 18.282], [7.763, 4.363, 19.864], [9.844, 0.596, 20.326], [2.736, 0.687, 22.385], [2.529, 0.135, 15.361], [7.986, 9.779, 21.906], [0.688, 9.621, 19.92], [6.235, 7.374, 23.92], [3.542, 5.543, 14.778], [9.443, 8.957, 17.142], [1.032, 6.047, 18.243], [4.289, 9.794, 19.718], [9.736, 5.935, 22.396], [2.732, 4.561, 23.87], [7.989, 3.27, 23.493], [7.689, 3.169, 15.728], [4.487, 8.522, 23.49], [2.175, 8.64, 16.977], [0.987, 7.051, 22.104], [4.485, 1.806, 22.1], [4.486, 7.053, 22.102], [2.734, 9.811, 23.853], [3.832, 0.485, 18.074], [6.906, 1.304, 16.185], [8.614, 4.559, 18.053], [6.282, 3.095, 19.78], [0.634, 3.086, 18.352], [10.137, 9.3, 14.632], [9.734, 7.373, 23.919], [2.736, 5.934, 22.396], [2.64, 0.594, 20.284], [1.133, 4.642, 19.683], [4.562, 8.303, 18.279], [7.368, 7.359, 17.602], [6.235, 5.937, 22.393], [3.438, 1.625, 14.264], [9.74, 2.121, 23.913], [6.039, 0.109, 20.177], [7.986, 8.525, 23.491], [5.596, 8.434, 15.791], [7.991, 4.529, 21.913], [0.99, 1.805, 22.094], [0.982, 9.777, 21.906], [1.567, 5.69, 14.466], [6.238, 9.817, 23.862], [2.467, 8.571, 19.756], [4.492, 9.778, 21.907], [9.741, 4.563, 23.871], [2.24, 1.63, 18.638], [2.736, 2.117, 23.92], [6.38, 5.68, 20.299], [9.69, 8.431, 19.722], [4.482, 4.527, 21.914], [4.486, 3.27, 23.495], [6.7, 10.153, 17.351], [6.237, 4.564, 23.864], [7.76, 5.004, 14.684], [7.727, 8.819, 16.011], [9.515, 2.96, 16.948], [0.91, 0.223, 18.21], [7.985, 7.054, 22.102], [9.738, 0.686, 22.386], [6.236, 2.124, 23.916], [0.986, 8.521, 23.491], [6.236, 0.688, 22.388], [2.739, 7.371, 23.922], [9.736, 9.815, 23.861], [7.988, 1.805, 22.1], [5.814, 5.478, 15.299], [2.808, 5.783, 20.137], [0.989, 3.27, 23.492], [0.986, 4.526, 21.911], [2.862, 3.282, 19.561], [8.032, 7.146, 14.916], [4.672, 4.276, 19.822], [8.03, 10.299, 19.245], [2.576, 8.419, 12.014], [9.755, 5.418, 20.233], [8.303, 1.634, 17.784], [-0.047, 1.412, 15.809], [5.633, 6.641, 16.947], [9.324, 7.864, 13.037], [1.778, 1.608, 12.91], [4.003, 5.916, 12.287], [9.406, 6.843, 18.261], [3.497, 6.306, 16.589], [3.449, 3.512, 14.712], [6.255, -0.009, 11.161], [4.961, 0.979, 15.604], [8.442, 1.928, 12.721], [10.042, 0.836, 13.54], [4.138, 9.68, 16.416], [7.813, 0.096, 14.996], [0.617, 9.922, 16.245]]}, "run_times": ["melt and quench of 2 cells with the learned potential PET-MAD, 64 runs (166 atoms): 2,068 to 4,930 s each on 4 vCPUs (AMD EPYC, Intel Xeon).", "r²SCAN relaxation in VASP, 128 runs (166 atoms): 1,004 to 11,550 s each on 16 vCPUs (AMD EPYC, Intel Xeon).", "HSE06 single point in VASP, 4 runs (166 atoms): 1,607 to 2,056 s each on 16 vCPUs (AMD EPYC, Intel Xeon)."]}